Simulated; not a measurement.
{"formula": "CsCu3TiSe4", "space_group": "P2_1/m", "property": "refractive index and optical absorption", "method": {"name": "r²SCAN+rVV10 by independent particles, moved to HSE06's gap, without excitons, local fields, phonons or spin–orbit coupling", "program": "dft", "known_error": "In our tests on 54 crystals with direct gaps over 1.2 eV, it missed the refractive index measured below the gap by 3% on average, while Abbe numbers were about a quarter too high, and absorption near the edge was often only half the measured."}, "notes": ["The onsets share the error of HSE06's gap. In our tests on nine compounds of Cu with an early transition metal, HSE06 was usually too wide, by 0.3 eV on average, and in two such oxides of Ag it was within 0.25.", "Coordinates of k are in the reciprocal axes of the conventional cell.", "The remaining notes are on the crystal's structure and ground state.", "r²SCAN+rVV10 puts Cu's and Ag's filled d levels too high, so such a compound's gap is typically 0.6 to 1.1 eV too narrow, and can close."], "caution": "The crystal's structure or ground state is in some doubt; see the notes after the results.", "values": {"refractive_index_at_long_wavelengths": 2.6, "electronic_permittivity": 6.75, "refractive_index_at_589_nm": 2.94, "refractive_index_at_589_nm_by_polarisation": {"nearly perpendicular to the ab plane": 2.73, "along b": 2.89, "at 5° from a": 3.18}, "birefringence_at_long_wavelengths": 0.273, "birefringence_at_589_nm": 0.444, "abbe_number": null, "onset_of_direct_absorption_at_1_per_μm_eV": 2.51, "onset_above_band_gap_eV": 0.39, "onset_of_direct_absorption_at_10_per_μm_eV": 2.73, "direct_absorption_at_589_nm_per_μm": 0, "efficiency_of_an_ideal_solar_cell_0.5_μm_thick_by_direct_absorption_percent": 10.4}, "structure": {"cell": {"a": 5.773, "b": 7.68, "c": 10.146, "beta": 106.28}, "sites": [["Cs", "2e", 0.1988, 0.25, 0.3806], ["Cu", "2e", 0.6529, 0.25, 0.8032], ["Cu", "4f", 0.2814, 0.5103, 0.0026], ["Ti", "2e", 0.1467, 0.25, 0.7933], ["Se", "2e", 0.026, 0.25, 0.0067], ["Se", "2e", 0.8036, 0.25, 0.6042], ["Se", "4f", 0.3866, 0.5063, 0.7865]], "relaxed_in": "r²SCAN+rVV10", "starting_structure": "a calculated one from the Materials Project"}, "ground_state": {"method": "r²SCAN+rVV10", "program": "dft", "energy_above_hull_meV_per_atom": 0, "magnetic_order": "none"}, "notes_on_the_results": {"notes": ["Every transition is moved up by 0.84 eV, which makes the least direct gap 2.44 eV, as in HSE06. The band gap in HSE06 is 2.12 eV, and without phonons nothing is absorbed between the two.", "The transition across r²SCAN+rVV10's least direct gap, at a point near k = (0.4, 0, −0.6), is weak: its Kane energy 2|p|²/m is 0.12 eV, as a mean over polarisations. The first transition at that point whose mean Kane energy is 1 eV or more lies 1.64 eV higher.", "Some polarisation reaches 1 per μm at 2.45 eV, and at 2.65 eV all of them do, a spread of 0.20 eV. The first polarisation lies along b and the last at 44° from c, 90° apart.", "Up to 9 eV, the mean ε₂, smoothed by 0.1 eV, has peaks of 8.1 at 3.6 eV and 6.9 at 6.6 eV.", "The mean index rises by 0.5891 from 656 to 486 nm, for an Abbe number of 3.3, which doesn't count, since the crystal absorbs at or near those wavelengths.", "Sunlight (AM1.5G) offers 12.1 mA/cm² above the band gap of 2.12 eV, of which a film 500 nm thick on a mirror, with no reflection at its front, absorbs 6.3 by direct transitions. With only the radiative loss of a perfect absorber with that gap, a film's efficiency would be 10.4%. With so indirect a gap a real film also absorbs with a phonon's help, as silicon does, and could be far more efficient.", "The remaining notes are on the crystal's structure and ground state.", "Learned potentials relaxed some other structures of this formula and put them higher, and DFT didn't calculate them, so one may still be lower."]}, "run_times": {"this_property": ["HSE06 single point with band energies (18 atoms, 36 k-points, bands at 9 k-points): 61 s on 32 vCPUs (AMD EPYC).", "r²SCAN+rVV10 single point with independent-particle optics, 2 runs (18 atoms, 40 k-points): 78 s (1 k-point for the optics, 41 empty bands) and 25 min (90 empty bands, k·p interpolation between the k-points) on 4 vCPUs (AMD EPYC).", "Together these used 2.3 vCPU-hours."]}}